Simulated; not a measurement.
{"formula": "ZnSbF7", "space_group": "Imma", "property": "large polarons", "method": {"name": "r²SCAN, by Fröhlich's model and Feynman's solution of it, from the band masses, the Born charges and the vibrations at Γ", "program": "dft", "known_error": "In our tests on six simple semiconductors and halides, the electrons' coupling lay within 20% of the value that follows from measurements in five (listed by Devreese, arXiv:cond-mat/0004497) and was half of it in CuCl (whose measured phonon we took from memory), and holes, edges of d or f bands and compounds of Pb, Bi or Po weren't tested."}, "notes": ["Spin–orbit coupling is left out. Where an edge is made of the levels of Sb, other than s levels, it can change that carrier's mass severalfold, and the other values change with the mass.", "Masses are in electron masses, at the polar phonons' energy from each band edge, and α is the Fröhlich coupling. The model leaves out short-range forces, which can trap a carrier whatever its α.", "The remaining notes are on the crystal's structure and ground state.", "The gap of a halide in r²SCAN is typically 25 to 35% too narrow, by our tests."], "caution": "Some of these results are doubtful; see the notes after them.", "values": {"electron_frohlich_coupling": 5.18, "electron_polaron_binding_meV": 210, "electron_polaron_mass_m_e": 3.2, "hole_frohlich_coupling": 8.93, "hole_polaron_binding_meV": null, "hole_polaron_mass_m_e": null, "mean_longitudinal_polar_phonon_meV": 38}, "structure": {"cell": {"a": 7.205, "b": 11.251, "c": 7.011}, "sites": [["Zn", "4c", 0.25, 0.25, 0.25], ["Sb", "4a", 0, 0, 0], ["F", "4e", 0, 0.25, 0.3286], ["F", "8h", 0, 0.0364, 0.7412], ["F", "16j", 0.1875, 0.118, 0.0432]], "relaxed_in": "r²SCAN", "starting_structure": "a guess, made by putting other elements into another crystal's structure, and relaxing or resizing it with learned potentials"}, "ground_state": {"method": "r²SCAN", "program": "dft", "energy_above_hull_meV_per_atom": 3, "magnetic_order": "none"}, "notes_on_the_results": {"notes": ["ε∞ is 1.98 and ε₀ is 5.18, and 1/ε∞ − 1/ε₀, as a mean over directions, is 0.307. The longitudinal polar modes that screen most lie between 21 and 81 meV. One mean stands for them only roughly.", "Electrons, at Γ: the conductivity mass is 0.73, and α uses ⟨√m⟩² = 0.73. Summed over the polar modes, α is 5.18, and with a mean phonon of 38 meV the length √(ħ/2mω) is 11.8 Å. The polaron is bound by 210 meV, and its mass is 3.2.", "Holes, at Γ: the conductivity mass is 1.9, and α uses ⟨√m⟩² = 2.2. Summed over the polar modes, α is 8.93, and with a mean phonon of 38 meV the length √(ħ/2mω) is 6.9 Å. The polaron is bound by 426 meV, and its mass is 250. With the band's anisotropy, the coupling is taken to add to the polaron's mass as α = 10.30 would in a round band. By direction and band, the masses run from about 1.0 to 4.9 or more, so one mass stands for them only roughly. The polaron's binding and mass count as no value, since so strongly coupled a carrier may well trap itself and hop, which a large polaron's model doesn't describe."]}, "run_times": {"this_property": ["r²SCAN DFPT Γ-point phonons, permittivity and Born charges with their ground state (18 atoms, 32 k-points, further k-points of its own for the field's response): 35 s on 16 vCPUs (AMD EPYC).", "r²SCAN single point with band energies (18 atoms, 32 k-points, bands at 56 k-points): 9 s on 16 vCPUs (AMD EPYC).", "Together these used 12 vCPU-minutes."]}}